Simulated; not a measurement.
{"formula": "ZrZn2", "space_group": "Fd-3m", "property": "relaxed structure and ground state", "method": {"name": "r²SCAN0", "program": "dft", "in_general": "The crystal is relaxed with density functional theory in a plane-wave PAW code, using r²SCAN0, a hybrid of r²SCAN with a quarter of exact exchange, with spin. DFT starts from a learned potential's guess (PET-MAD or PET-OMat) where that lies near the starting structure, and from the starting structure too where the guess goes far. A few collinear magnetic orders are tried wherever a moment survives, and the relaxation keeps the starting symmetry unless such an order lowers it. All this is at 0 K, for perfectly ordered crystals, without zero-point energy, spin–orbit coupling, a Hubbard U or long-range dispersion forces. Here r²SCAN relaxes each crystal first and searches its magnetic orders. r²SCAN0 then relaxes it again on a coarser k-mesh, and its energy is corrected to the usual mesh by the change that r²SCAN shows between the two. In HSE06, where we tested it, that leaves an error of about 2 meV per atom in an insulator, and up to 20 in a metal. Where both functionals give a crystal no moments and a gap of over 0.15 eV, and r²SCAN shows that the coarser mesh displaces its structure, that is corrected in the same way.", "caveats": ["In a magnetic alloy or element, r²SCAN0 has several states of the d orbitals, and one of lower symmetry may lie below this one. In our tests in HSE06 one did in four of eight such metals, by 0.04 to 0.21 eV per atom."]}, "notes": ["In a magnetic alloy or element, r²SCAN0 has several states of the d orbitals, and one of lower symmetry may lie below this one. In our tests in HSE06 one did in four of eight such metals, by 0.04 to 0.21 eV per atom.", "r²SCAN0 began from r²SCAN's result, and ran on a coarser k-mesh. Its energy is corrected to the usual mesh by the change that r²SCAN shows between the two, which in a metal leaves it uncertain by 5 to 20 meV per atom."], "structure": {"origin_choice": 2, "cell": {"a": 7.373}, "sites": [["Zr", "8a", 0.125, 0.125, 0.125], ["Zn", "16d", 0.5, 0.5, 0.5]], "relaxed_in": "r²SCAN0", "starting_structure": "a measured one from the Crystallography Open Database", "before_relaxation": {"space_group": "Fd-3m", "origin_choice": 2, "cell": {"a": 7.397}, "sites": [["Zr", "8a", 0.125, 0.125, 0.125], ["Zn", "16d", 0.5, 0.5, 0.5]]}}, "values": {"volume_Å3_per_atom": 16.7, "density_g_per_cm3": 7.36, "formation_energy_eV_per_atom": -0.396, "band_gap_eV": 0.0, "magnetic_order": "ferromagnetic", "net_spin_moment_μB_per_formula_unit": 1.14, "largest_atomic_spin_moment_μB": 0.73}, "measured": ["Measured at an unlisted temperature: a = 7.397 Å (Schreurs et al., Materials Research Bulletin 24, 1141, 1989; COD 1540924). The relaxed volume is 1.0% smaller."], "notes_on_the_results": {"notes": ["Relaxed ZrZn₂: space group Fd-3m, 6 atoms in the primitive cell, 16.70 Å³ per atom, 7.36 g/cm³", "Neighbours: Zr has 12 Zn at 3.06 Å and 4 Zr at 3.19 Å. Zn has 6 Zn at 2.61 Å and 6 Zr at 3.06 Å [icosahedron].", "Formation energy: −0.396 eV per atom, from ω-Zr (space group P6/mmm; r²SCAN0 puts this form 18 meV per atom lower than hcp Zr) and hcp Zn (space group P6_3/mmc).", "Magnetism: ferromagnetic, with a net moment of 1.14 μB per formula unit (μ₀M = 0.266 T). The moments within atomic spheres, whose radii are about 0.4 of each atom's shortest bond and so grow with it, are Zr 0.73 μB. This order is the lowest that a search in r²SCAN found from seven collinear starts. In r²SCAN itself, the best order with opposed spins lies 51 meV per Zr above parallel spins.", "r²SCAN had relaxed the crystal to 16.57 Å³ per atom.", "Band gap (r²SCAN0): none, so it is a metal."]}, "run_times": {"this_calculation": ["r²SCAN single point, 10 runs: from 4 s (6 atoms, 7×7×7 k-mesh, light settings) to 11 s (12 atoms, 256 k-points, spin-polarised, light settings) on 4 vCPUs (AMD EPYC), summing to 64 s.", "r²SCAN single point, 3 runs (spin-polarised): from 7 s (12 atoms, 216 k-points, light settings) to 14 s (24 atoms, 108 k-points, light settings) on 16 vCPUs, summing to 30 s.", "r²SCAN relaxation (6 atoms, 7×7×7 k-mesh, spin-polarised, 4 steps): 7 s on 4 vCPUs (AMD EPYC).", "r²SCAN relaxation (12 atoms, 196 k-points, spin-polarised, 5 steps): 9 s on 16 vCPUs (Intel Xeon).", "r²SCAN single point (6 atoms, 7×7×7 k-mesh, spin-polarised, light settings): 13 s on 4 vCPUs (AMD EPYC).", "r²SCAN0 single point, 2 runs (spin-polarised): 58 s (6 atoms, 128 k-points) and 6.5 min (12 atoms, 64 k-points) on 16 vCPUs (Intel Xeon).", "r²SCAN0 relaxation (6 atoms, 128 k-points, spin-polarised, 4 steps): 74 s on 16 vCPUs (AMD EPYC).", "Together these used 2.6 vCPU-hours."]}}